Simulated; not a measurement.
{"step": "CH3CO* → CH3C* + O*", "face": "Co(0001)", "about": "Part of a network of reactions for the thermal atomic layer deposition of Co on itself. The slab was cut from the crystal at rev-vdW-DF2's lattice (a = 2.478, c = 4.003 Å), and is 6.0 Å thick, with its lowest 50% of atoms held. It's a magnet in rev-vdW-DF2, with up to 1.7 μB on an atom, and the learned potentials that proposed its structures take no spin. In rev-vdW-DF2's tests of this slab with Cl, CO and an adatom, a finer k-mesh than the energies' moved an energy of adsorption by up to 0.02 eV (1.2%), a wider cell (where the site was the same) by 0.01 eV (0.7%), and more held layers by 0.02 eV (0.9%), where the percentages are of those energies' mean size. r²SCAN+rVV10 makes the clean slab a stronger magnet than rev-vdW-DF2 does (1.80 μB an atom against 1.67), and can stand apart on it: counted from CH₄ and H₂, it puts a C atom 0.67 eV higher, against at most 0.13 on the pure metals without spin.", "method": "Plane-wave PAW DFT in our DFT code. rev-vdW-DF2 made the structures and vibrations, from starts that learned potentials proposed, and r²SCAN+rVV10, optB88-vdW and RPBE are single points on those structures. optB88-vdW is close kin to rev-vdW-DF2, so their agreement shows little, and RPBE has no dispersion, so it binds large fragments too weakly. A star marks what is adsorbed. Each fragment is alone in its cell on a clean face, where a film that grows is crowded and rough. Energies are electronic, with no zero-point energy unless they say so. The slab is Co64, with its lowest 32 atoms held, in a cell of 0.85 nm² by 22.5 Å, with a dipole correction. Its k-mesh is 2×2 shifted for structures and 3×3 shifted for energies, which are extrapolated from a Gaussian smearing of 0.2 eV. Each energy had a search for lower electronic states. rev-vdW-DF2's also tested for a magnet, and the other methods have spin only where it found one. Wavenumbers are with the slab held still, so by the reduced mass the stretch of a bond to one of its atoms is too low, by up to about half where that atom is much the lighter. Reactants and products are each at their lowest found, and apart, from runs that aren't among those timed here. Atoms count as bonded within 1.22 times the sum of their covalent radii plus 0.1 Å, and hollows of different stacking aren't told apart.", "search": "The learned potential PET-MAD began 18 scans and 40 guesses with the bonds half made, and refined the lowest, which it also tried at 24 other places. Another learned potential climbed from 32 copies of the lowest tops. DFT tried 4 of the lowest paths, and a lower one may exist. Moves between sites and conformers are taken to be faster than the step. One calculator jumped between all these structures, which is the likely cause of any warning on its trajectory's energy.", "known_errors": ["Against 15 barriers of small molecules on Ru, Rh, Ir and NiAl, derived from measurements (three are those of functionals that match molecular beams, one of them RPBE), the mean absolute error was 0.41 eV (46% of the mean size) in rev-vdW-DF2, 0.50 (55%) in r²SCAN+rVV10, 0.35 (39%) in optB88-vdW and 0.16 (18%) in RPBE. On average rev-vdW-DF2 put the 7 from the gas 0.56 eV (77%) too low, the 5 splittings on the surface 0.29 eV (31%) too low and the 3 recombinations 0.28 eV (22%) too high. In rev-vdW-DF2, 29 differences between them of over 0.2 eV (0.87 on average) were 58% off, and 86% had the right sign. So rev-vdW-DF2 missed our pass mark (0.2 eV and 25%, with differences under 50% off and 85% right in sign). RPBE met it. Trends between faces are barely tested. No measured case had a halogen, a precursor or a large ligand, or was on Mo or a silicide.", "A random 162 steps were searched again on PET-MAD alone, about three times as hard and from another seed. In rev-vdW-DF2 its top was over 0.1 eV lower (about 14% of a typical barrier) in 24, and that much higher in 11. Only 10 of the lower ones were converged saddles that lead to the products, and those were at most 0.5 eV lower.", "As a test of the program alone, VASP made r²SCAN+rVV10 single points on the same structures for 1099 steps of smaller fragments without spin. Its barriers differed from our DFT code's by a mean 0.004 eV (0.6% of their mean size), and by at most 0.03."], "outcome": "The top is a saddle that was converged on DFT's forces, with a negative curvature along its mode. DFT relaxations from its two sides gave the structures before and after it. Those could stop at 0.05 eV/Å, so either may be a shelf and no true minimum.", "top_above_the_reactants_eV": {"rev-vdW-DF2": 0.64, "r²SCAN+rVV10": 0.64, "optB88-vdW": 0.65, "RPBE": 0.75, "range": "0.11 eV, 16% of their mean size (0.01 eV without RPBE)"}, "reaction_energy_eV": {"rev-vdW-DF2": -0.76, "r²SCAN+rVV10": -0.49, "optB88-vdW": -0.76, "RPBE": -0.63, "range": "0.27 eV, 41% of their mean size (0.27 eV without RPBE)", "signs": "agree"}, "rates": {"about": "By transition-state theory, at kT/h over the highest in free energy of the top and the two sides, with no tunnelling, diffusion or count of equivalent paths. Where two fragments meet, a constant is per site, and is to be multiplied by both coverages. The adsorbate's atoms vibrate harmonically on a rigid slab, with imaginary modes and those under 50 cm⁻¹ raised to that, which understates the entropy of what is loosely bound.", "°C": [200, 300, 400], "forward": {"rev-vdW-DF2_zero_point_change_to_the_top_eV": -0.05, "rev-vdW-DF2_prefactor_over_the_top_at_300_°C_per_s": "3.5e+12", "log10_rate_constant_per_s": {"rev-vdW-DF2": [6.2, 7.3, 8.1], "r²SCAN+rVV10": [6.2, 7.4, 8.2], "optB88-vdW": [6.1, 7.3, 8.1], "RPBE": [5.0, 6.4, 7.3], "range": [1.2, 1.0, 0.9], "range_without_RPBE": [0.1, 0.1, 0.1]}}, "backward": {"rev-vdW-DF2_zero_point_change_to_the_top_eV": -0.01, "rev-vdW-DF2_prefactor_over_the_top_at_300_°C_per_s": "3.8e+12", "log10_rate_constant_per_s": {"rev-vdW-DF2": [-2.2, 0.4, 2.2], "r²SCAN+rVV10": [0.7, 2.8, 4.3], "optB88-vdW": [-2.4, 0.3, 2.1], "RPBE": [-2.0, 0.6, 2.4], "range": [3.1, 2.5, 2.2], "range_without_RPBE": [3.1, 2.5, 2.2]}}}, "in_rev-vdW-DF2": {"apart": {"CH3CO*": "C to 2 Co; O to 2 Co", "CH3C*": "C to 3 Co", "O*": "O to 3 Co"}, "along_the_path": {"before": {"eV_against_the_top_on_the_structures_mesh": -0.56, "parting_C5–O6_Å": 1.32, "bonded": "C to 2 Co; O to 2 Co"}, "top": {"eV_against_the_top_on_the_structures_mesh": 0.0, "parting_C5–O6_Å": 1.77, "bonded": "C to 2 Co; O to 3 Co"}, "after": {"eV_against_the_top_on_the_structures_mesh": -1.28, "parting_C5–O6_Å": 2.76, "bonded": "C to 3 Co; O to 3 Co"}}, "at_the_top": {"bonds_to_the_slab_Å": {"C5–Co(s)": [1.83, 1.87], "O6–Co(s)": [1.9, 1.96, 2.0]}, "own_bonds_Å": {"C1–H2": 1.1, "C1–H3": 1.1, "C1–H4": 1.1, "C1–C5": 1.48, "C5–O6": 1.77}, "bader_charge_e": -0.94, "bader_charges_e": {"C1": 0.05, "H2": 0.04, "H3": 0.04, "H4": 0.04, "C5": -0.23, "O6": -0.88}, "work_function_eV": {"clean": 5.21, "with_it": 4.72}, "d_band_centre_of_the_bonded_atoms_when_clean_eV": -1.39, "moment_of_the_cell_μB": {"clean": 106.89, "with_it": 105.47}, "largest_move_of_a_slab_atom_Å": 0.13, "wavenumbers_cm-1": "482i 100 154 167 271 321 398 412 489 949 962 1121 1329 1391 1399 2926 2991 3005", "structure_Å": "C1 0.00 0.00 2.87; H2 0.54 0.86 3.31; H3 -0.97 -0.11 3.38; H4 0.58 -0.92 3.03; C5 -0.21 0.18 1.41; O6 -0.88 1.82 1.32; Co(s) -0.85 -0.90 0.08; Co(s) 0.52 1.26 0.06; Co(s) -2.15 1.21 0.05; Co(s) -0.84 3.39 0.08"}}, "run_times": ["a search for a fragment's poses with the learned potential PET-MAD (70 atoms): 430 s on 16 vCPUs (Intel Xeon).", "a search for a step's saddles with the learned potential PET-MAD (70 atoms): 461 s on 16 vCPUs (AMD EPYC).", "rev-vdW-DF2 search for a saddle and its ends in our DFT code, with the learned potential PET-MAD choosing the steps, 2 runs (70 atoms): 480 to 2,420 s each on 16 vCPUs (AMD EPYC).", "rev-vdW-DF2 relaxation of a slab in our DFT code (64 atoms): 82 s on 16 vCPUs (Intel Xeon).", "rev-vdW-DF2 single point on a slab in our DFT code, with a search for lower electronic states, 3 runs (64 to 70 atoms): 138 to 294 s each on 16 vCPUs (AMD EPYC, Intel Xeon).", "r²SCAN+rVV10 single point on a slab in our DFT code, with a search for lower electronic states, 2 runs (64 to 70 atoms): 241 to 280 s each on 16 vCPUs (AMD EPYC).", "optB88-vdW single point on a slab in our DFT code, with a search for lower electronic states, 2 runs (64 to 70 atoms): 222 to 277 s each on 16 vCPUs (Intel Xeon).", "RPBE single point on a slab in our DFT code, with a search for lower electronic states, 2 runs (64 to 70 atoms): 124 to 133 s each on 16 vCPUs (AMD EPYC).", "searches for saddles and their ends with a learned potential, and not DFT (70 atoms): 17 s on one shared H100.", "rev-vdW-DF2 force constants of an adsorbate by finite differences in our DFT code (70 atoms): 1,236 s on 16 vCPUs (Intel Xeon)."]}